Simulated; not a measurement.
{"formula": "CoSi", "space_group": "Pnma", "property": "magnetic ordering temperature, exchange couplings and magnons", "method": {"name": "r²SCAN linear response, with a classical Monte Carlo", "program": "The DFT code and UppASD 6.0.2"}, "notes": ["The spins are turned slightly, with all the electrons free to relax, and the energy is mapped on E = −Σ J e·e over pairs of unit vectors, so a positive J favours parallel spins.", "The Curie–Weiss temperature is much rougher than an ordering temperature, and can have the wrong sign where couplings compete.", "A coupling's neighbours are the number of such pairs that an atom of its first site has, on average.", "With the same couplings, quantum spins S would have mean-field and Curie–Weiss temperatures (S + 1)/S times as large as these classical ones.", "The remaining notes are on the crystal's structure and ground state.", "r²SCAN puts the magnetic metals Cr, Fe and Co too low in energy beside many of their compounds, so one that has been made can seem unstable, most of all where that element is among its competing phases.", "r²SCAN can choose the wrong magnetic order, or give one to a crystal that really has none."], "caution": "Some of these results are doubtful; see the notes after them.", "structure": {"cell": {"a": 5.272, "b": 2.928, "c": 5.953}, "sites": [["Co", "4c", 0.0032, 0.25, 0.198], ["Si", "4c", 0.1874, 0.25, 0.5607]], "relaxed_in": "r²SCAN", "starting_structure": "a calculated one from the Alexandria database"}, "values": {"neel_temperature_K": 349, "mean_field_temperature_K": 542, "curie_weiss_temperature_K": -168, "model_keeps_the_order": true, "magnon_bandwidth_meV": 778, "fastest_magnon_speed_km_per_s": 190, "slowest_magnon_speed_km_per_s": 24, "mean_spins_with_what_they_induce_μB": {"Co": 0.52}, "chief_couplings": [{"pair": "Co–Co", "distance_Å": 2.71, "neighbours": 2, "spins": "opposed", "J_meV": -14.2}, {"pair": "Co–Co", "distance_Å": 2.78, "neighbours": 2, "spins": "opposed", "J_meV": -8.7}, {"pair": "Co–Co", "distance_Å": 2.93, "neighbours": 2, "spins": "parallel", "J_meV": 31.8}, {"pair": "Co–Co", "distance_Å": 3.88, "neighbours": 2, "spins": "opposed", "J_meV": -14.4}, {"pair": "Co–Co", "distance_Å": 3.99, "neighbours": 4, "spins": "opposed", "J_meV": 0.36}, {"pair": "Co–Co", "distance_Å": 4.22, "neighbours": 4, "spins": "parallel", "J_meV": -1.7}, {"pair": "Co–Co", "distance_Å": 4.99, "neighbours": 2, "spins": "opposed", "J_meV": -7.4}, {"pair": "Co–Co", "distance_Å": 5.86, "neighbours": 2, "spins": "parallel", "J_meV": 5.5}]}, "ground_state": {"method": "r²SCAN", "program": "dft", "energy_above_hull_meV_per_atom": 53, "magnetic_order": "antiferromagnetic"}, "notes_on_the_results": {"notes": ["With all its spins parallel, the crystal lies 31 meV per spin above this order in r²SCAN, which is far less than in the model. So its spins don't follow the model, and none of these values can be relied on.", "In this calculation it is an insulator, with a gap of 0.20 eV. That is judged on a k-mesh, between whose points so narrow a gap may close.", "All of one atom's couplings add up to: Co +140 meV. In such a sum each counts as positive where it favours this order. The model fades them out between 7 and 14 Å, and each sum is of the faded ones, though the chief couplings are given whole. In the model, parallel spins lie 92 meV per spin above this order, with the structure held.", "In the model this order is stable against every small turn, so no spiral, canting or other order lies lower.", "In one direction its order has next to no stiffness, since its layers or chains are hardly coupled or since couplings cancel, and a lone layer or chain of such spins never quite orders. So the Monte Carlo's figure is only an estimate: the temperature at which the order spreads across the finite sample that was simulated, or across one of its layers. Whether and where the real crystal orders would depend on its anisotropy and on quantum fluctuations, which are left out.", "The magnons are from linear spin-wave theory without anisotropy. The highest magnons lie above this calculation's gap of about 0.20 eV, though the theory assumes that they lie far below the electrons' own excitations. So their bandwidth may be far too high.", "The response is on a k-mesh of 396 points, with a smearing of 0.05 eV. The DFT code warned that this smearing is too wide for a gap on that mesh, so the couplings may be far from those at 0 K.", "The remaining notes are on the crystal's structure and ground state.", "The crystal lies 53 meV per atom above another structure of this formula, a measured one (COD 1010036) in space group P2_13.", "Calculated moments can open a gap as narrow as this crystal's in one that is really a metal, as r²SCAN's do in TaSe₂, though a real gap may also be wider."]}, "run_times": {"this_property": ["r²SCAN single point (8 atoms, 168 k-points, spin-polarised, light settings): 23 s on 4 vCPUs (Intel Xeon).", "r²SCAN single point with exchange couplings (8 atoms, 396 k-points, spin-polarised): 92 s on 16 vCPUs (Intel Xeon).", "UppASD, classical Heisenberg Monte Carlo temperature scan with the model's ground state and spin waves (4 spins and 996 couplings per cell, supercells of some thousands of spins): 6.5 min on 2 vCPUs (AMD EPYC).", "Together these used 39 vCPU-minutes."]}}